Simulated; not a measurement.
{"formula": "LaSeS", "space_group": "I4/mmm", "property": "band gap", "method": {"name": "HSE06, without phonons or spin–orbit coupling", "program": "dft", "known_error": "In our tests HSE06 closed several narrow gaps, of up to 0.3 eV, and an optical one of 0.75 eV. A zero can also be false where the real crystal has a lower symmetry."}, "notes": ["The calculation keeps the crystal's symmetry, so it could miss a gap that needs orbitals or charges to order, or atoms to pair."], "caution": "The crystal's structure or ground state is in some doubt; see the notes after the results.", "structure": {"cell": {"a": 4.141, "c": 16.948}, "sites": [["La", "4e", 0, 0, 0.1429], ["Se", "4c", 0, 0.5, 0], ["S", "4e", 0, 0, 0.316]], "relaxed_in": "r²SCAN", "starting_structure": "a calculated one from the Alexandria database"}, "values": {"band_gap_eV": 0.0}, "ground_state": {"method": "r²SCAN", "program": "dft", "energy_above_hull_meV_per_atom": 49, "band_gap_eV": 0.0, "magnetic_order": "none"}, "notes_on_the_results": {"notes": ["The remaining notes are on the crystal's structure and ground state.", "The crystal lies 49 meV per atom above another structure of this formula, one from the Materials Project in space group P2_1/c."]}, "run_times": {"this_property": ["HSE06 single point with band energies (6 atoms, 147 k-points, bands at 5 k-points): 15 s on 16 vCPUs (AMD EPYC)."]}}